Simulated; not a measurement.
{"formula": "AsS", "space_group": "Pbcn", "property": "spin–orbit splittings at the band edges", "method": {"name": "r²SCAN with spin–orbit coupling", "program": "dft", "known_error": "In our tests on 11 semiconductors with no atom heavier than tellurium, r²SCAN's split-off energies were typically 5% under the measured ones (in Carrier and Wei, arXiv:cond-mat/0403409), while its gaps are usually too narrow, and its spin splittings have had only one test against measurement (Sakano et al., arXiv:1205.3005)."}, "notes": ["The bands, and so the gap, were made self-consistent with spin–orbit coupling, with no atom moved.", "The crystal has an inversion, which with time reversal keeps every level twofold, so no band's spins are split.", "Coordinates of k are in the reciprocal axes of the conventional cell."], "caution": "The crystal's structure or ground state is in some doubt; see the notes after the results.", "structure": {"cell": {"a": 7.481, "b": 10.343, "c": 18.463}, "sites": [["As", "8d", 0.1215, 0.1419, 0.202], ["As", "8d", 0.1283, 0.3723, 0.7936], ["As", "8d", 0.13, 0.0904, 0.9069], ["As", "8d", 0.1363, 0.393, 0.0338], ["S", "8d", 0.1124, 0.3903, 0.5431], ["S", "8d", 0.1161, 0.0672, 0.666], ["S", "8d", 0.1339, 0.1153, 0.4487], ["S", "8d", 0.1354, 0.4175, 0.3257]], "relaxed_in": "r²SCAN+rVV10", "starting_structure": "a calculated one from the Open Quantum Materials Database"}, "values": {"r²SCAN_gap_without_the_coupling_eV": 0.77, "r²SCAN_gap_with_the_coupling_eV": 0.76, "valence_top_at": "near k = (0.13, 0, 0)", "conduction_bottom_at": "Γ", "valence_spin_splitting_meV": 0, "valence_spin_splitting_coefficient_α_eV_Å": 0, "conduction_spin_splitting_meV": 0, "conduction_spin_splitting_coefficient_α_eV_Å": 0}, "measured": ["Measured on AsS (realgar, P21/c): band gap 2.5 eV.", "Measured on AsS (P21/c): band gap 2.4 eV (single crystal, photoconductivity threshold).", "Measured on As4S4 (realgar, P21/c): optical gap 2.4 eV (photoconductivity)."], "ground_state": {"method": "r²SCAN+rVV10", "program": "dft", "energy_above_hull_meV_per_atom": 24, "magnetic_order": "none"}, "notes_on_the_results": {"notes": ["Without the coupling, neither edge is a threefold level that lies clear of the other bands, so no split-off energy is given.", "The remaining notes are on the crystal's structure and ground state.", "The crystal lies 24 meV per atom above another structure of this formula, a measured one (COD 4102905) in space group P2_1/c, made of separate As₄S₄ molecules.", "At its size, the gap in r²SCAN+rVV10 is typically 20 to 40% too narrow, by our tests, and can be under half the real one."]}, "run_times": {"this_property": ["r²SCAN single point, 2 runs (64 atoms): 16 s (8 k-points) and 33 s (30 k-points) on 16 vCPUs (AMD EPYC).", "r²SCAN single point with band energies, 4 runs (64 atoms, 24 k-points): from 25 s (bands at 4 k-points) to 57 s (bands at 36 k-points) on 16 vCPUs (AMD EPYC), summing to 2.3 min.", "r²SCAN+SOC single point with band energies (64 atoms, 12 k-points, with a search for the band edges over many further k-points): 2.1 min on 16 vCPUs (AMD EPYC).", "Together these used 84 vCPU-minutes."]}}